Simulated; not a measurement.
{"material": "amorphous SiO₂/largely crystalline HfO₂ with an oxide layer of 75% Dy and 25% Nb", "family": "dipole layers between amorphous silica and largely crystalline hafnia", "design": {"dopant": "Dy", "codopant": "Nb", "share": 25}, "added_cations_1e14_per_cm2": {"Dy": 5.44, "Nb": 1.81}, "method": "Learned potentials made this structure. NEP89 quenched the two films, and PET-MAD relaxed them, and then, with every mass set to 25 u, melted the middle of the stack at 5000 K, held it at 3200 K for 4.5 ps, cooled it to 1400 K in 9 ps and then to 100 K, and relaxed it. r²SCAN in our DFT code at 500 eV (PAW, Γ point, dipole correction) then relaxed it for up to 12 steps, towards 0.12 eV/Å. Atoms tagged 0 stayed where the potentials put them, and those tagged 2 moved as one body. The undoped stacks' and crystalline oxides' values were calculated beforehand in our DFT code, with the same PAW files. A threshold shift is the vacuum step of a blank, which is the same stack with a layer of HfO₂, less this stack's. The learned potential is poor for open 4f shells, so it melted Y in place of Dy, and only the DFT relaxation tells the two apart. There Dy is trivalent, with its 4f electrons held in the core, so their levels are left out of the gap.", "check_against_measurements": "This method missed its check: for six elements, differences between mean shifts were 0.32 V off, where 0.25 was allowed and predicting no change gives 0.44. That supports a large change's direction, and not its size. The other quantities are unchecked. Measured with Dy alone, in other stacks: about −0.25 V from a 1 nm cap, of which an unknown share reached the interface (Van Elshocht et al., Journal of Vacuum Science and Technology B 27, 209, 2009). No measured shift was compared for Nb.", "limits": "There is no silicon channel, gate metal or fixed charge, and the layer was put at the interface by hand. The potentials have no explicit long-range electrostatics. PET-MAD's energies favour large dipoles more than r²SCAN's do, so it probably exaggerates differences between layers. The slab's free faces can set its gap. The melt's height is fixed by an assumed volume for each oxide, which the added thickness mostly repeats.", "note": "This is one small glass. Its step scatters from glass to glass by 0.6 to 1.2 V, depending on the layer, so only the mean of many is a prediction. A state's shares are as our DFT code divides it among the atoms, and another division would give other shares.", "caution": "Some of these results are doubtful; see the notes after them.", "zero_of_the_shifts": "The blank only adds HfO₂ to HfO₂, which should shift nothing, yet its vacuum step lies 0.26 ± 0.05 V from that of the stack with no layer, for an unknown cause. So the zero of these shifts is unsure by about that much, and those from the blank were mostly more negative than the measured ones.", "threshold_shift_of_all_cells_V": {"mean": -0.32, "standard_error": 0.066, "cells": 128, "mean_from_the_stack_with_no_layer": -0.056}, "r2SCAN": {"vacuum_step_hafnia_less_silica_eV": -0.824, "slab_gap_eV": 3.394, "highest_filled_state_shares": {"O": 0.95, "Si": 0.01, "Hf": 0.03, "Dy": 0.01, "Nb": 0.0}, "lowest_empty_state_shares": {"O": 0.31, "Si": 0.01, "Hf": 0.01, "Dy": 0.04, "Nb": 0.62}, "threshold_shift_V": -0.802, "largest_force_left_eV_per_angstrom": 0.057, "dopants": {"Dy": {"effective_coordination_number": 5.58, "oxygen_bond_angstrom": 2.295, "share_of_its_oxygens_on_Si": 0.33, "share_of_its_oxygens_on_Hf": 0.54}, "Nb": {"effective_coordination_number": 4.51, "oxygen_bond_angstrom": 1.916, "share_of_its_oxygens_on_Si": 0.3, "share_of_its_oxygens_on_Hf": 0.4}}, "Si_O_Si_bridges": 42, "oxygens_on_one_Si": 12, "O_O_bonds": 0}, "structure_from_the_learned_potentials": {"cell_angstrom": [10.5, 10.5, 29.0], "elements": "O Si O O O O O O O O O O O Si Si Si O O Si Si O O O O Si Si O Si Si O Si O Si O O O O Si O Si Si O O O Si O O O O O Si O O O O O O O Si O Si O Si O O Si Si Si Si O O O O Hf O O O Hf O O O Hf O O Hf O O Hf Hf O O Hf O O O O Hf O O O O Hf Hf O Hf O Hf Hf O Hf O O O Hf O O Hf O O Hf O O O Hf Hf O Hf O O O O Hf Hf O O Hf O O O O O Hf O O O Dy Dy Dy O Dy Dy Dy O O Nb O O O O Nb O O O O O O", "tags": "1001100011101111001100100000111001101100011111010110100111100001110011001211212221112211222111111221212222212112122211212211211122122112211122211111111111111111111111", "positions_angstrom": [[8.433, 10.472, 11.493], [8.002, 7.991, 5.892], [7.133, 3.147, 7.262], [7.793, 6.734, 9.401], [2.712, 5.698, 10.699], [8.863, 3.274, 5.355], [6.727, 7.056, 5.505], [1.797, 2.548, 8.341], [3.362, 1.363, 16.916], [2.442, 4.247, 12.76], [6.347, 7.917, 13.35], [3.029, 1.208, 6.427], [0.507, 9.798, 11.669], [4.772, 0.679, 12.088], [8.723, 4.073, 10.777], [2.565, 5.811, 12.286], [7.755, 9.486, 5.23], [6.931, 1.698, 5.006], [5.187, 6.81, 13.764], [1.23, 0.532, 10.899], [6.109, 5.636, 7.638], [7.339, 0.576, 7.366], [10.124, 3.797, 9.899], [2.779, 5.827, 8.243], [5.842, 5.8, 6.05], [6.678, 1.872, 8.133], [9.803, 2.257, 7.81], [6.895, 0.259, 5.807], [3.712, 9.6, 9.564], [1.302, 6.785, 12.602], [0.386, 3.186, 19.294], [10.271, 7.116, 8.023], [10.006, 3.238, 6.492], [1.622, 1.701, 11.948], [7.379, 4.33, 9.798], [5.298, 10.439, 5.809], [3.835, 6.632, 12.891], [7.626, 1.337, 11.144], [10.113, 4.796, 6.938], [2.876, 5.554, 6.643], [8.895, 7.682, 8.681], [7.064, 1.597, 9.665], [8.443, 2.644, 11.553], [4.684, 10.276, 10.714], [9.495, 9.235, 11.369], [0.011, 8.446, 17.396], [8.03, 8.326, 7.476], [5.164, 5.951, 9.865], [1.516, 6.285, 6.058], [4.527, 10.363, 13.464], [2.67, 2.63, 12.792], [4.183, 9.732, 7.975], [6.382, 1.07, 12.185], [0.881, 2.665, 5.843], [4.234, 6.1, 5.92], [9.379, 8.674, 9.865], [7.316, 6.153, 15.863], [2.339, 10.4, 9.904], [3.6, 6.384, 9.561], [3.01, 3.944, 6.45], [10.464, 6.344, 6.599], [6.355, 4.455, 5.235], [4.367, 0.51, 7.013], [0.624, 1.661, 16.052], [0.128, 1.215, 9.951], [6.616, 5.638, 9.176], [2.219, 2.569, 6.762], [7.271, 3.165, 5.65], [0.277, 2.545, 9.058], [3.551, 8.002, 9.72], [9.401, 7.14, 5.593], [5.075, 1.674, 7.915], [7.534, 9.775, 20.016], [9.164, 9.914, 23.566], [3.345, 9.827, 19.588], [10.102, 9.59, 19.724], [5.663, 8.45, 22.173], [8.801, 5.068, 20.028], [2.163, 0.673, 21.986], [2.164, 3.199, 22.175], [7.414, 0.707, 23.942], [8.74, 8.258, 19.142], [2.598, 2.217, 14.346], [0.926, 9.583, 14.82], [7.412, 7.332, 22.463], [3.912, 5.958, 23.934], [7.524, 6.996, 20.353], [6.912, 0.952, 16.889], [2.164, 9.916, 23.568], [3.915, 8.766, 23.994], [9.162, 0.668, 21.984], [5.45, 9.8, 19.933], [7.38, 2.018, 20.378], [0.883, 7.338, 20.275], [1.254, 0.088, 18.075], [6.867, 4.597, 19.82], [5.74, 2.895, 19.524], [3.914, 0.708, 23.938], [2.164, 8.448, 22.176], [7.893, 8.552, 17.426], [5.664, 5.924, 21.981], [2.297, 5.701, 19.957], [3.913, 2.083, 22.467], [9.163, 3.194, 22.178], [5.664, 4.667, 23.563], [7.41, 3.518, 23.993], [3.912, 7.334, 22.465], [10.198, 10.416, 16.486], [7.412, 8.766, 23.99], [6.278, 7.64, 16.752], [3.996, 2.052, 20.259], [0.415, 3.515, 23.993], [1.066, 4.459, 16.115], [5.664, 9.917, 23.566], [9.165, 8.445, 22.175], [0.411, 5.956, 23.943], [9.002, 0.758, 19.85], [3.802, 7.122, 20.372], [9.167, 5.917, 21.982], [2.829, 1.121, 18.822], [2.158, 5.922, 21.984], [3.914, 3.517, 23.993], [0.582, 4.538, 20.196], [1.616, 8.651, 18.719], [0.413, 7.328, 22.468], [2.982, 8.548, 17.136], [5.513, 6.229, 19.661], [5.797, 9.773, 16.041], [0.414, 8.765, 23.994], [7.413, 5.959, 23.934], [9.373, 3.46, 18.809], [2.163, 4.666, 23.566], [7.412, 2.08, 22.468], [1.689, 2.947, 18.343], [6.374, 2.912, 17.644], [0.414, 2.08, 22.467], [5.663, 3.2, 22.172], [9.218, 6.272, 18.588], [4.145, 4.661, 19.627], [8.785, 0.832, 17.827], [5.666, 0.674, 21.986], [9.164, 4.665, 23.567], [0.411, 0.705, 23.938], [0.311, 1.872, 20.268], [3.753, 4.097, 16.07], [8.01, 6.395, 13.458], [6.817, 10.18, 14.04], [3.531, 9.998, 15.652], [5.663, 8.191, 18.816], [5.944, 4.123, 15.836], [10.349, 6.286, 16.73], [3.214, 6.23, 16.509], [4.067, 2.142, 12.096], [5.615, 0.728, 18.609], [0.555, 7.907, 13.998], [5.297, 6.028, 17.601], [8.459, 10.482, 15.43], [6.492, 1.92, 15.237], [9.275, 8.237, 12.616], [2.054, 2.905, 16.104], [5.947, 5.372, 13.79], [9.602, 7.081, 14.822], [4.701, 7.358, 15.237], [1.587, 6.995, 15.219], [8.827, 5.204, 11.882], [1.792, 6.385, 18.132]]}, "structure_after_r2SCAN": {"cell_angstrom": [10.5, 10.5, 29.0], "elements": "O Si O O O O O O O O O O O Si Si Si O O Si Si O O O O Si Si O Si Si O Si O Si O O O O Si O Si Si O O O Si O O O O O Si O O O O O O O Si O Si O Si O O Si Si Si Si O O O O Hf O O O Hf O O O Hf O O Hf O O Hf Hf O O Hf O O O O Hf O O O O Hf Hf O Hf O Hf Hf O Hf O O O Hf O O Hf O O Hf O O O Hf Hf O Hf O O O O Hf Hf O O Hf O O O O O Hf O O O Dy Dy Dy O Dy Dy Dy O O Nb O O O O Nb O O O O O O", "tags": "1001100011101111001100100000111001101100011111010110100111100001110011001211212221112211222111111221212222212112122211212211211122122112211122211111111111111111111111", "positions_angstrom": [[8.433, 10.376, 11.549], [8.002, 7.991, 5.892], [7.133, 3.147, 7.262], [7.82, 6.693, 9.379], [2.804, 5.476, 10.622], [8.863, 3.274, 5.355], [6.727, 7.056, 5.505], [1.797, 2.548, 8.341], [3.511, 0.842, 16.764], [2.504, 4.066, 12.72], [6.384, 7.666, 13.232], [3.029, 1.208, 6.427], [0.517, 9.724, 11.647], [4.821, 0.496, 12.047], [8.762, 3.974, 10.746], [2.618, 5.604, 12.194], [7.755, 9.486, 5.23], [6.931, 1.698, 5.006], [5.243, 6.546, 13.643], [1.214, 0.43, 10.823], [6.109, 5.636, 7.638], [7.339, 0.576, 7.366], [10.174, 3.701, 9.913], [2.779, 5.827, 8.243], [5.842, 5.8, 6.05], [6.678, 1.872, 8.133], [9.803, 2.257, 7.81], [6.895, 0.259, 5.807], [3.743, 9.505, 9.548], [1.33, 6.568, 12.412], [0.551, 2.668, 19.122], [10.271, 7.116, 8.023], [10.006, 3.238, 6.492], [1.568, 1.672, 11.791], [7.435, 4.268, 9.751], [5.298, 10.439, 5.809], [3.865, 6.446, 12.801], [7.638, 1.25, 11.132], [10.113, 4.796, 6.938], [2.876, 5.554, 6.643], [8.895, 7.682, 8.681], [7.075, 1.54, 9.655], [8.469, 2.551, 11.525], [4.77, 10.124, 10.656], [9.512, 9.142, 11.408], [0.181, 7.92, 17.283], [8.03, 8.326, 7.476], [5.218, 5.88, 9.871], [1.516, 6.285, 6.058], [4.617, 10.118, 13.38], [2.685, 2.451, 12.671], [4.183, 9.732, 7.975], [6.396, 0.975, 12.154], [0.881, 2.665, 5.843], [4.234, 6.1, 5.92], [9.364, 8.647, 9.882], [7.447, 5.792, 15.679], [2.375, 10.294, 9.906], [3.654, 6.295, 9.55], [3.01, 3.944, 6.45], [10.464, 6.344, 6.599], [6.355, 4.455, 5.235], [4.367, 0.51, 7.013], [0.784, 1.225, 15.986], [0.124, 1.068, 9.829], [6.659, 5.587, 9.165], [2.219, 2.569, 6.762], [7.271, 3.165, 5.65], [0.294, 2.468, 9.049], [3.582, 7.909, 9.712], [9.401, 7.14, 5.593], [5.075, 1.674, 7.915], [7.718, 9.22, 19.855], [9.33, 9.349, 23.373], [3.534, 9.31, 19.429], [10.297, 9.059, 19.574], [5.829, 7.885, 21.98], [8.971, 4.536, 19.83], [2.329, 0.108, 21.793], [2.33, 2.633, 21.981], [7.58, 0.142, 23.749], [8.956, 7.714, 18.976], [2.618, 1.918, 14.178], [1.157, 9.18, 14.765], [7.578, 6.766, 22.27], [4.078, 5.393, 23.741], [7.701, 6.448, 20.154], [7.115, 0.487, 16.723], [2.33, 9.35, 23.374], [4.081, 8.201, 23.801], [9.328, 0.102, 21.79], [5.642, 9.323, 19.783], [7.556, 1.484, 20.189], [1.011, 6.766, 20.099], [1.427, -0.442, 17.931], [7.037, 4.064, 19.623], [5.916, 2.371, 19.334], [4.08, 0.143, 23.744], [2.33, 7.883, 21.982], [8.054, 8.103, 17.3], [5.83, 5.359, 21.788], [2.475, 5.101, 19.77], [4.079, 1.518, 22.274], [9.329, 2.628, 21.985], [5.83, 4.102, 23.37], [7.576, 2.952, 23.8], [4.078, 6.769, 22.271], [10.385, 9.968, 16.379], [7.578, 8.2, 23.796], [6.412, 7.252, 16.629], [4.19, 1.492, 20.087], [0.581, 2.95, 23.8], [1.343, 4.035, 16.01], [5.83, 9.351, 23.373], [9.331, 7.88, 21.982], [0.577, 5.391, 23.75], [9.167, 0.198, 19.695], [3.942, 6.547, 20.168], [9.333, 5.352, 21.789], [2.974, 0.596, 18.673], [2.324, 5.357, 21.791], [4.08, 2.952, 23.799], [0.723, 3.993, 20.064], [1.802, 8.109, 18.607], [0.579, 6.763, 22.275], [3.15, 8.006, 17.03], [5.683, 5.697, 19.461], [5.985, 9.344, 15.885], [0.58, 8.199, 23.801], [7.579, 5.394, 23.741], [9.57, 2.969, 18.574], [2.329, 4.101, 23.373], [7.578, 1.515, 22.275], [1.906, 2.476, 18.231], [6.563, 2.429, 17.454], [0.58, 1.514, 22.274], [5.829, 2.635, 21.979], [9.364, 5.735, 18.378], [4.331, 4.106, 19.414], [8.97, 0.347, 17.689], [5.832, 0.109, 21.792], [9.33, 4.1, 23.373], [0.577, 0.14, 23.745], [0.477, 1.336, 20.068], [3.977, 3.577, 15.941], [8.053, 6.194, 13.436], [6.981, 9.92, 13.866], [3.699, 9.445, 15.531], [5.815, 7.686, 18.672], [6.131, 3.701, 15.692], [10.549, 5.793, 16.578], [3.362, 5.714, 16.337], [4.054, 1.92, 11.973], [5.83, 0.22, 18.431], [0.677, 7.551, 13.924], [5.476, 5.532, 17.392], [8.647, 10.055, 15.288], [6.692, 1.448, 15.052], [9.3, 8.123, 12.636], [2.254, 2.432, 15.994], [5.982, 5.106, 13.654], [9.752, 6.694, 14.733], [4.776, 7.052, 15.137], [1.763, 6.564, 15.03], [8.899, 5.099, 11.837], [1.971, 5.86, 17.981]]}, "notes_on_the_results": {"known_limit": "Where our DFT code holds a lanthanide's 4f shell in the core, it uses pslibrary's PAW files with an added f projector. That projector was set by agreement with VASP, so a repeat in VASP isn't wholly independent. "}, "run_times": ["melt and quench of 2 cells with the learned potential PET-MAD, 64 runs (166 atoms): 2,020 to 5,031 s each on 4 vCPUs (AMD EPYC, Intel Xeon).", "r²SCAN relaxation in our DFT code, 128 runs (166 atoms): 117 to 952 s each on 16 vCPUs (AMD EPYC, Intel Xeon).", "HSE06 single point in our DFT code, 4 runs (166 atoms): 514 to 1,185 s each on 16 vCPUs (AMD EPYC, Intel Xeon)."]}